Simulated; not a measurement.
{"fragment": "Co(CH3CH(CH3)NCHCNCH(CH3)CH3)", "formula": "CoC8H15N2", "face": "CoSi₂(110)", "about": "Part of a network of reactions for the thermal atomic layer deposition of CoSi2 on itself. The slab was cut from the crystal at rev-vdW-DF2's lattice (a = 5.349 Å), and is 7.6 Å thick, with its lowest 60% of atoms held and Co and Si outermost. In rev-vdW-DF2 its surface energy is 16% above that of the lowest face that was tried, (111), at chemical potentials midway between those of the film's equilibria with its two neighbouring solids. In rev-vdW-DF2's tests of this slab with Cl, CO and an adatom, a finer k-mesh than the energies' moved an energy of adsorption by up to 0.03 eV (1.8%), a wider cell (where the site was the same) by 0.02 eV (1.3%), and more held layers by 0.03 eV (1.8%), where the percentages are of those energies' mean size.", "method": "Plane-wave PAW DFT. rev-vdW-DF2 made the structures and vibrations, from starts that learned potentials proposed, and r²SCAN+rVV10, optB88-vdW and RPBE are single points on those structures. optB88-vdW is close kin to rev-vdW-DF2, so their agreement shows little, and RPBE has no dispersion, so it binds large fragments too weakly. A star marks what is adsorbed. Each fragment is alone in its cell on a clean face, where a film that grows is crowded and rough. Energies are electronic, with no zero-point energy unless they say so. The slab is Co40Si80, with its lowest 72 atoms held, in a cell of 1.62 nm² by 25 Å, with a dipole correction. Its k-mesh is 2×2 shifted for structures and 2×2 shifted for energies, which are extrapolated from a Gaussian smearing of 0.2 eV. Each energy had a search for lower electronic states. rev-vdW-DF2's also tested for a magnet, and the other methods have spin only where it found one. Free molecules and solids were relaxed in rev-vdW-DF2 too, in cells and meshes of their own, and each method has one cutoff for them and the slab. Atoms count as bonded within 1.22 times the sum of their covalent radii plus 0.1 Å, and hollows of different stacking aren't told apart. Wavenumbers are with the slab held still, so by the reduced mass the stretch of a bond to one of its atoms is too low, by up to about half where that atom is much the lighter.", "search": "The learned potential PET-MAD relaxed 112 starts, which were made by docking it at random sites. It then tried 96 changes to the lowest. Another learned potential relaxed 144 more starts. DFT relaxed 4 of the proposed structures.", "known_errors": ["Against 9 binding energies of H, O and small molecules on Ru, Rh and Ir, derived from measurements, the mean absolute error was 0.33 eV (29% of the mean size) in rev-vdW-DF2, 0.49 (43%) in r²SCAN+rVV10, 0.33 (29%) in optB88-vdW and 0.29 (25%) in RPBE. In rev-vdW-DF2, all of them were too strong. RPBE's error is mostly that of NH₃ and two alkanes, which it binds too weakly or not at all. In rev-vdW-DF2, 7 differences between them of over 0.2 eV (0.61 on average) were 25% off, and 100% had the right sign. So rev-vdW-DF2 missed our pass mark (0.2 eV and 25%, with differences under 50% off and 85% right in sign). Trends between faces are barely tested. No measured case had a halogen, a precursor or a large ligand, or was on Mo or a compound.", "In all 26 whole reactions that were checked against tabulated enthalpies (of metal halides, carbonyls and RuO₄), all four methods put the way from the gaseous precursor to the film too far uphill, by a mean 1.6 to 1.9 eV a molecule (47% to 57% of the mean size). Their spread doesn't show this error, and how it's shared among the steps is unknown.", "A random 75 early fragments were searched again, about three times as hard and from another seed. In rev-vdW-DF2 that found a state over 0.1 eV lower (3% of a mean formation energy) in 6 of them, by at most 0.8 eV. The larger ones among them had had about 50 to 65 starts on PET-MAD, where later ones have 112."], "formation_energy_eV": {"reaction": "Co(solid) + 8 CH4(g) + 2 NH3(g) → Co(CH3CH(CH3)NCHCNCH(CH3)CH3)* + 11.5 H2(g)", "rev-vdW-DF2": 5.23, "r²SCAN+rVV10": 6.22, "optB88-vdW": 5.17, "RPBE": 8.37, "range": "3.20 eV, 51% of their mean size (1.05 eV without RPBE)", "signs": "agree"}, "in_rev-vdW-DF2": {"bonded": "Co to 4 Co and 6 Si; N to 1 Si; C to 1 Si; N to 1 Co", "bonds_to_the_slab_Å": {"Co1–Si(s)": [2.29, 2.33, 2.37, 2.37, 2.41, 2.6], "Co1–Co(s)": [2.56, 2.6, 2.66, 2.72], "N12–Si(s)": [1.79], "C13–Si(s)": [1.98], "N16–Co(s)": [1.95]}, "own_bonds_Å": {"C2–C6": 1.53, "C6–C8": 1.53, "C6–N12": 1.47, "Co1–C13": 2.06, "N12–C13": 1.39, "C13–C14": 1.43, "C14–N16": 1.32, "N16–C17": 1.48, "C17–C19": 1.53, "C17–C23": 1.53}, "bader_charge_e": -1.44, "bader_charges_e": {"Co1": -0.12, "C2": 0.02, "C6": 0.35, "C8": 0.03, "N12": -1.37, "C13": -0.24, "C14": 0.55, "N16": -1.08, "C17": 0.33, "C19": 0.02, "C23": 0.02}, "work_function_eV": {"clean": 5.1, "with_it": 4.25}, "d_band_centre_of_the_bonded_atoms_when_clean_eV": -1.31, "largest_move_of_a_slab_atom_Å": 0.24, "poses_and_their_eV_above_it_on_the_structures_mesh": [["Co to 4 Co and 6 Si; N to 1 Si; C to 1 Si; N to 1 Co", 0.0], ["Co to 4 Co and 6 Si; N to 1 Si; C to 1 Si; N to 1 Co", 0.05], ["Co to 4 Co and 5 Si; N to 2 Si; C to 1 Co and 1 Si; N to 1 Si", 0.19]], "structure_Å": "Co1 0.00 0.00 -0.08; C2 2.22 2.87 3.43; H3 1.19 2.94 3.80; H4 2.35 3.61 2.63; H5 2.90 3.13 4.26; C6 2.56 1.47 2.93; H7 3.61 1.47 2.59; C8 2.41 0.38 4.00; H9 3.06 0.61 4.85; H10 1.38 0.32 4.38; H11 2.68 -0.60 3.59; N12 1.80 1.12 1.71; C13 0.43 1.23 1.51; C14 -0.61 1.36 2.48; H15 -0.41 1.33 3.56; N16 -1.84 1.58 2.06; C17 -2.91 1.81 3.06; H18 -3.80 2.09 2.47; C19 -3.23 0.52 3.81; H20 -2.38 0.20 4.43; H21 -3.48 -0.29 3.11; H22 -4.10 0.67 4.47; C23 -2.58 2.98 3.99; H24 -3.45 3.22 4.61; H25 -2.31 3.88 3.40; H26 -1.74 2.74 4.67; Co(s) 1.19 1.55 -1.79; Co(s) -1.00 -1.49 -1.90; Si(s) 1.22 -0.79 -1.95; Si(s) -1.10 0.85 -1.90; Co(s) 2.26 -1.52 -0.07; Co(s) -2.16 1.53 0.13; Si(s) 0.01 2.41 -0.02; Si(s) -2.18 -0.82 0.00; Si(s) 2.48 0.77 0.08; Si(s) 0.10 -2.36 0.04"}, "run_times": ["a search for a fragment's poses with the learned potential PET-MAD (146 atoms): 2,227 s on 16 vCPUs (Intel Xeon).", "relaxations with a learned potential, and not DFT (146 atoms): 53 s on one shared H100.", "rev-vdW-DF2 relaxation of a slab, 5 runs (120 to 146 atoms): 55 to 1,043 s each on 16 vCPUs (AMD EPYC, Intel Xeon).", "rev-vdW-DF2 single point on a slab, with a search for lower electronic states, 3 runs (120 to 146 atoms): 35 to 780 s each on 16 vCPUs (AMD EPYC, Intel Xeon).", "r²SCAN+rVV10 single point on a slab, with a search for lower electronic states, 2 runs (120 to 146 atoms): 339 to 537 s each on 16 vCPUs (Intel Xeon).", "optB88-vdW single point on a slab, with a search for lower electronic states, 2 runs (120 to 146 atoms): 44 to 56 s each on 16 vCPUs (AMD EPYC).", "RPBE single point on a slab, with a search for lower electronic states, 2 runs (120 to 146 atoms): 38 to 92 s each on 16 vCPUs (AMD EPYC, Intel Xeon).", "rev-vdW-DF2 force constants of an adsorbate by finite differences in the DFT code, 5 runs (146 atoms): 721 to 2,260 s each on 16 vCPUs (AMD EPYC, Intel Xeon)."]}